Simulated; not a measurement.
{"series": "Permittivity and gap: perovskite BaTiO₃ with 1 M for Ba and 1 Ta for Ti in 8 formula units, with its cations in a quasi-random order, stress-free", "what_changes": "M", "about": "These values are gathered from the members' own records, and the series may have further members that aren't given here. A pair of members is compared in the methods that have both. The methods disagree on it if two put it in opposite orders, each by more than any stated margin, and it's otherwise too close to tell if one is within that margin. Signs are counted likewise. A percentage is null where the mean size is within the margin. Agreement between methods doesn't show that they're right.", "quantities": [{"quantity": "1000 over the mean static permittivity", "methods_and_checks": ["DFT in VASP at 0 K, in small ordered cells, from structures that the learned potential PET-MAD proposed. Each functional has its own relaxations. A ferroelectric cell's permittivity is that of one frozen domain. So a dopant or strain that makes it more polar can lower it here, and yet raise it at room temperature, by bringing the Curie point nearer. No such permittivity has a check against measurements. Of the checks against measurements that bear on such cells, r²SCAN+rVV10 passed 2 and missed 3, as the members' records say. It missed the check of changes with doping and alloying. A doped cell is one arrangement in one shape of cell, either of which can decide the sign of a change."], "members": [{"member": "K", "note": "By formal charges, its ions' shifts give a polarisation in µC/cm² of 20.5 in r²SCAN+rVV10, 20.3 in PBEsol and 16.5 in the LDA. Its own record lists a doubt.", "r²SCAN+rVV10": 19.3, "PBEsol": 18.1, "LDA": 14.4}, {"member": "Na", "note": "By formal charges, its ions' shifts give a polarisation in µC/cm² of 21.2 in r²SCAN+rVV10, 20.9 in PBEsol and 17.3 in the LDA. Its own record lists a doubt.", "r²SCAN+rVV10": 18.1, "PBEsol": 16.8, "LDA": 13.2}], "agreement": {"margin": 0.4, "all methods": {"on_each_member's_sign": {"agree": 2, "disagree": 0}, "on_each_pair's_order": {"agree": 1, "disagree": 0}}, "PBEsol against r²SCAN+rVV10": {"on_each_member's_sign": {"agree": 2, "disagree": 0}, "on_each_pair's_order": {"agree": 1, "disagree": 0}, "mean_difference": -1.25, "mean_absolute_difference_as_percent_of_the_mean_size": 6.7, "mean_absolute_difference_in_changes_between_members_as_percent_of_their_mean_size": 8.3}, "LDA against r²SCAN+rVV10": {"on_each_member's_sign": {"agree": 2, "disagree": 0}, "on_each_pair's_order": {"agree": 1, "disagree": 0}, "mean_difference": -4.9, "mean_absolute_difference_as_percent_of_the_mean_size": 26.2, "mean_absolute_difference_in_changes_between_members_as_percent_of_their_mean_size": 0.0}}}, {"quantity": "the permittivity between fields of ±1 MV/cm along the most polarisable axis", "methods_and_checks": ["DFT in VASP at 0 K, in small ordered cells, from structures that the learned potential PET-MAD proposed. Each functional has its own relaxations. Of the checks against measurements that bear on such cells, r²SCAN+rVV10 passed none and missed 1, as the members' records say. A doped cell is one arrangement in one shape of cell, either of which can decide the sign of a change."], "members": [{"member": "K", "note": "The field switches it in the LDA. Its own record lists a doubt.", "r²SCAN+rVV10": 56.1, "PBEsol": 62.0, "LDA": 235.0}, {"member": "Na", "note": "The field switches it in the LDA. Its own record lists a doubt.", "r²SCAN+rVV10": 58.7, "PBEsol": 68.0, "LDA": 240.0}], "agreement": {"margin": 1.8, "all methods": {"on_each_member's_sign": {"agree": 2, "disagree": 0}, "on_each_pair's_order": {"agree": 1, "disagree": 0}}, "PBEsol against r²SCAN+rVV10": {"on_each_member's_sign": {"agree": 2, "disagree": 0}, "on_each_pair's_order": {"agree": 1, "disagree": 0}, "mean_difference": 7.6, "mean_absolute_difference_as_percent_of_the_mean_size": 13.2, "mean_absolute_difference_in_changes_between_members_as_percent_of_their_mean_size": 130.8}, "LDA against r²SCAN+rVV10": {"on_each_member's_sign": {"agree": 2, "disagree": 0}, "on_each_pair's_order": {"agree": 1, "disagree": 0}, "mean_difference": 180.0, "mean_absolute_difference_as_percent_of_the_mean_size": 313.8, "mean_absolute_difference_in_changes_between_members_as_percent_of_their_mean_size": 92.3}}}, {"quantity": "the gap, in eV", "methods_and_checks": ["DFT in VASP at 0 K, in small ordered cells, from structures that the learned potential PET-MAD proposed. Each functional has its own relaxations, but for the hybrids and any G₀W₀, which are on the r²SCAN+rVV10 structures. Of the checks against measurements that bear on such cells, HSE06 passed 1 and missed none, as the members' records say. A doped cell is one arrangement in one shape of cell, either of which can decide the sign of a change."], "members": [{"member": "K", "note": "Its own record lists a doubt.", "r²SCAN+rVV10": 2.63, "PBEsol": 2.22, "LDA": 2.08, "HSE06": 3.73, "dielectric-dependent hybrid": 3.78}, {"member": "Na", "note": "Its own record lists a doubt.", "r²SCAN+rVV10": 2.64, "PBEsol": 2.23, "LDA": 2.09, "HSE06": 3.74, "dielectric-dependent hybrid": 3.79}], "agreement": {"margin": 0.02, "all methods": {"on_each_member's_sign": {"agree": 2, "disagree": 0}, "on_each_pair's_order": {"agree": 0, "disagree": 0, "too_close_to_tell": 1}}, "PBEsol against r²SCAN+rVV10": {"on_each_member's_sign": {"agree": 2, "disagree": 0}, "on_each_pair's_order": {"agree": 0, "disagree": 0, "too_close_to_tell": 1}, "mean_difference": -0.41, "mean_absolute_difference_as_percent_of_the_mean_size": 15.6, "mean_absolute_difference_in_changes_between_members_as_percent_of_their_mean_size": null}, "LDA against r²SCAN+rVV10": {"on_each_member's_sign": {"agree": 2, "disagree": 0}, "on_each_pair's_order": {"agree": 0, "disagree": 0, "too_close_to_tell": 1}, "mean_difference": -0.55, "mean_absolute_difference_as_percent_of_the_mean_size": 20.9, "mean_absolute_difference_in_changes_between_members_as_percent_of_their_mean_size": null}, "HSE06 against r²SCAN+rVV10": {"on_each_member's_sign": {"agree": 2, "disagree": 0}, "on_each_pair's_order": {"agree": 0, "disagree": 0, "too_close_to_tell": 1}, "mean_difference": 1.1, "mean_absolute_difference_as_percent_of_the_mean_size": 41.7, "mean_absolute_difference_in_changes_between_members_as_percent_of_their_mean_size": null}, "dielectric-dependent hybrid against r²SCAN+rVV10": {"on_each_member's_sign": {"agree": 2, "disagree": 0}, "on_each_pair's_order": {"agree": 0, "disagree": 0, "too_close_to_tell": 1}, "mean_difference": 1.15, "mean_absolute_difference_as_percent_of_the_mean_size": 43.6, "mean_absolute_difference_in_changes_between_members_as_percent_of_their_mean_size": null}}}]}